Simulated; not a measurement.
{"formula": "GaCrO3", "space_group": "C2/c", "property": "magnetocrystalline anisotropy and orbital moments", "method": {"name": "r²SCAN with spin–orbit coupling, in the projected form, by second variation, without the spins' canting", "program": "dft", "known_error": "On insulators with first-row d³ or high-spin d⁵ ions in our tests, it missed the measured anisotropy by up to 0.35 meV per magnetic atom. On eight of those in the DFT code, second variation missed by up to 0.13 meV, which was half of that crystal's measured value, and gave the wrong sign for one with a tiny anisotropy. r²SCAN has no unique form for spins that can tilt. On 60 random magnets with small cells, in the DFT code but with older PAW data and coarser k-meshes, the spin–orbit part in its multicollinear form, which we trust less, differed from the projected form's by a median of 21%, and had the other sign for 6."}, "notes": ["The anisotropy is for 0 K, and includes the dipolar energy. We haven't tested the orbital moments against measurements.", "The remaining notes are on the crystal's structure and ground state.", "In our tests on oxides, the gap in r²SCAN with a U missed measured ones by 0.5 eV on average, and was about as often too wide as too narrow.", "r²SCAN+U can choose the wrong magnetic order, or give one to a crystal that really has none."], "caution": "Some of these results are doubtful; see the notes after them.", "structure": {"cell": {"a": 9.476, "b": 8.717, "c": 5.172, "beta": 99.17}, "sites": [["Ga", "8f", 0.1884, 0.0956, 0.3023], ["Cr", "4e", 0, 0.4114, 0.25], ["Cr", "4e", 0, 0.765, 0.25], ["O", "8f", 0.1108, 0.4103, 0.6178], ["O", "8f", 0.1105, 0.2561, 0.1052], ["O", "8f", 0.1315, 0.0841, 0.6268]], "relaxed_in": "r²SCAN+U (U = 1 eV on Cr)", "starting_structure": "a calculated one from the Alexandria database"}, "values": {"anisotropy_constant_MJ_per_m3": 0.025, "anisotropy_energy_meV_per_magnetic_atom": 0.0083, "easy_axis": "[1 0 0.36]", "hard_axis": "b", "direction_is_clear_of_the_known_error": false, "orbital_moments_μB": {"spins along [1 0 0.36]": {"Cr1": -0.024, "Cr2": -0.025}, "spins along [−0.02 0 1]": {"Cr1": -0.023, "Cr2": -0.025}}}, "ground_state": {"method": "r²SCAN+U", "program": "dft", "energy_above_hull_meV_per_atom": 1, "magnetic_order": "antiferromagnetic"}, "notes_on_the_results": {"notes": ["In the calculated order, spins are opposed in all of the Cr1–Cr1 pairs at 3.01 Å and in all of the Cr1–Cr2 pairs at 3.08 Å. An element's sites are numbered as they come in the structure. The real crystal's pattern can be another.", "Spin–orbit coupling is added to the collinear state by second variation. In r²SCAN the spin moments within atomic spheres are Cr1 ±2.37, Cr2 ±2.42 μB. This calculation leaves out the U, so its moments and gap differ from the ground state's. Without spin–orbit coupling, and on a rough k-mesh, the gap is about 2.8 eV.", "The easiest direction comes out as [1 0 0.36]. Spins along [−0.02 0 1] cost 0.0083 meV per magnetic atom more, and along b, the hardest, 0.0386. The barrier between the first two is K = 0.0253 MJ/m³, to within about 0.0007 from the k-points and their smearing. K is less than semilocal functionals usually miss by in an insulator, so which direction is easier isn't settled.", "In meV per magnetic atom, the energy along [−0.02 0 1] less that along [1 0 0.36] is made of +0.0375 from spin–orbit coupling in second variation and −0.0292 from the dipolar fields between the atoms (without a sample's shape). Half the change in each element's spin–orbit energy is Ga −0.0022, Cr +0.0387, O +0.0009. That splits what two elements cause together equally between them, and would add up to the first part if second order were exact.", "Orbital moments are means over a site's atoms, projected on orthogonalised (Löwdin) atomic orbitals, in second variation, and positive where parallel to the atom's spin.", "The dipolar part is summed over the spin density of the run without spin–orbit coupling. It leaves out each atom's field on itself, taking an atom to be all the points that lie nearest to it. With touching spheres as the atoms, it would be −0.0247 meV per magnetic atom, in place of −0.0292.", "In its projected form, r²SCAN sees the spin density only along the direction that is being tested, so a tilt of the spins away from that direction has no exchange field. Symmetry lets the spins cant when they lie along some of these directions. The projected form leaves out the energy of that canting, which can exceed the whole anisotropy, and reverse its sign. Second variation in the multicollinear form, which includes canting but can also give an ion a false anisotropy, above all one of spin ½, would make the whole energy along [−0.02 0 1] less that along [1 0 0.36] +0.0101 meV per magnetic atom, in place of +0.0083.", "The finest k-mesh has 432 points, with a smearing of 0.05 eV. The directions are compared by their free energies at that smearing. The PAW data and the cutoff, of 594 eV, are the defaults of the DFT code."]}, "run_times": {"this_property": ["r²SCAN single point (20 atoms, 54 k-points, spin-polarised): 52 s on 4 vCPUs (Intel Xeon).", "NumPy and SciPy, dipolar sum over the spin density: 19 s on 4 vCPUs (Intel Xeon).", "r²SCAN single point with force-theorem magnetic anisotropy, continued from the converged state, 2 runs (20 atoms, 54 k-points, 432-point k-mesh for the non-self-consistent bands, spin-polarised): 6.4 to 7.1 min each on 4 vCPUs (Intel Xeon).", "Together these used 59 vCPU-minutes."]}}